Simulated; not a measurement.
{"formula": "La8CoNiIr2", "space_group": "Cmmm", "property": "magnetic ground state among collinear orders", "method": {"name": "r²SCAN", "program": "dft", "known_error": "On metals of V to Ni other than oxides and halides in our tests, it told rightly whether a magnet has a net moment or is an antiferromagnet in 82 of 96, made strong magnets' net moments 14% too large on average, and gave moments to 13 of 22 that have no magnetic order. Its competing phases and elements may have used any of our builds. Put on one zero, their energies agreed within 0.13 meV per atom in nine of ten, but about one magnetic run in fifty ended in another state."}, "notes": ["The values leave out spin–orbit coupling.", "r²SCAN puts the magnetic metals Cr, Fe and Co too low in energy beside many of their compounds, so one that has been made can seem unstable, most of all where that element is among its competing phases."], "values": {"magnetic_order": "none", "kind_of_order_is_decided_in_this_method": true, "net_moment_μB_per_formula_unit": 0.0}, "structure": {"cell": {"a": 9.458, "b": 9.85, "c": 8.438}, "sites": [["La", "4i", 0, 0.3081, 0], ["La", "4j", 0, 0.3107, 0.5], ["La", "8o", 0.1845, 0, 0.2431], ["Co", "2a", 0, 0, 0], ["Ni", "2d", 0, 0, 0.5], ["Ir", "4l", 0, 0.5, 0.2502]], "relaxed_in": "r²SCAN", "starting_structure": "a calculated one from the Alexandria database"}, "ground_state": {"method": "r²SCAN", "program": "dft", "energy_above_hull_meV_per_atom": 55}, "notes_on_the_results": {"notes": ["No lower state came from starting with parallel or opposed spins."]}}